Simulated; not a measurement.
{"formula": "Hf3Cu2", "space_group": "I4/mmm", "property": "electric field gradients and quadrupole couplings", "method": {"name": "r²SCAN", "program": "dft", "known_error": "In our tests on 74 crystals, 83 quadrupole couplings of various elements lay typically 10% from the measured ones, and within 25% four times in five, though small ones can be far off."}, "notes": ["The gradients are for atoms at rest. Vzz is the tensor's principal value of largest size. A coupling is the size of eQVzz/h, for the isotope's tabulated quadrupole moment Q (Stone, IAEA, INDC(NDS)-0833, 2021). A site's number counts its element's sites in the structure's order.", "Spin–orbit coupling is left out, which can move the gradients at and beside Hf. In our tests it moved some heavy elements' by next to nothing, and Bi's in Bi₂Se₃ by over half."], "caution": "Some of these results are doubtful; see the notes after them.", "structure": {"cell": {"a": 3.228, "c": 17.074}, "sites": [["Hf", "2a", 0, 0, 0], ["Hf", "4e", 0, 0, 0.3766], ["Cu", "4e", 0, 0, 0.2143]], "relaxed_in": "r²SCAN", "starting_structure": "a calculated one from the Alexandria database"}, "values": {"sites": {"Hf1": {"Vzz_1e21_V_per_m2": 3.87, "asymmetry": 0.0, "isotope": "177Hf", "quadrupole_coupling_size_MHz": 315, "highest_NQR_line_MHz": 67.6}, "Hf2": {"Vzz_1e21_V_per_m2": 10.0, "asymmetry": 0.0, "isotope": "177Hf", "quadrupole_coupling_size_MHz": 815, "highest_NQR_line_MHz": 175}, "Cu": {"Vzz_1e21_V_per_m2": 0.26, "asymmetry": 0.0, "Vzz_axis": "along c (towards a neighbouring Hf)", "isotope": "63Cu", "quadrupole_coupling_size_MHz": 1.4, "highest_NQR_line_MHz": 0.7}}}, "ground_state": {"method": "r²SCAN", "program": "dft", "energy_above_hull_meV_per_atom": 73, "magnetic_order": "none"}, "notes_on_the_results": {"notes": ["By Löwdin's projections, Cu's d orbitals hold 9.68 electrons, and dxy + dx²−y² − (dxz + dyz)/2 − dz² is +0.03, with z along the axis of Vzz. These counts move charge from anions to cations, so they compare only between sites with like neighbours, and to about 0.03 electron. A positive imbalance makes Vzz more positive, but uneven p orbitals, which aren't counted, often outweigh it.", "At Hf1 and Hf2, a coarser mesh of k-points may change the gradient by up to a quarter, or by 0.04 × 10²¹ V/m² where it is small."]}, "run_times": {"this_property": ["r²SCAN single point with electric field gradients (5 atoms, 5,400 k-points): 10 s on 16 vCPUs (AMD EPYC).", "r²SCAN single point with electric field gradients (5 atoms, 2,304 k-points): 46 s on 4 vCPUs (Intel Xeon).", "r²SCAN single point (5 atoms, 1,125 k-points): 27 s on 4 vCPUs (Intel Xeon).", "Together these used 7.5 vCPU-minutes."]}}